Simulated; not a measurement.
{"title": "The binding of Ru–O pairs in Ir", "host": {"structure": "face-centred cubic", "space_group": "Fm-3m (225)", "sites_in_the_supercell": 108, "its_shortest_side_Å": 11.6}, "method": "Plane-wave PAW DFT in VASP 6.6.1, at 0 K and with no zero-point energy, in one periodic supercell of the ideal crystal. The learned potential PET-MAD proposed starts, and r²SCAN relaxed them. PBEsol and RPBE are single points on those structures, scaled to each one's own volume, and might themselves prefer others. All three share r²SCAN's corrections for a denser k-mesh and for elastic images. Relaxations were at a fixed lattice, at 420 eV on a 2×2×2 shifted mesh. The pairs' began shaken, and any symmetry that they nearly ended with was then made exact. The guests' values are from final single points at 500 eV, on a 4×4×4 shifted mesh, with Gaussian smearing of 0.2 eV extrapolated to none. The denser mesh is 6×6×6 shifted, with r²SCAN's density held, so VASP warns of its stress and forces, which aren't used. The potential relaxed 23 placings of the pair, and r²SCAN 6 of those: the nearest few, and the potential's lowest. So a lower form, or a bound one further apart, can have been missed. Of the forms that the potential's lowest led to, 2 lay over 0.12 eV above r²SCAN's lowest at the relaxations' settings, and went no further. Sites are compared without the correction for images, with a replaced atom going to the bulk. Alone, Ru was first relaxed without spin, and then given a starting moment in the final point. No lone moment over 0.15 μB lasted, and the pairs ran without spin. A run with spin began with a few cycles of PBEsol+U, which aren't meant to converge, so that its moments started full. No value has a U.", "definitions": "A binding energy is the total energy of the two lone guests' cells, less that of the pair's cell and the perfect one, so it's positive where they attract. It's corrected for each cell's elastic energy with its periodic images, by point dipoles in an anisotropic continuum, from r²SCAN's stresses and stiffness in all three methods. Each guest is on the site that r²SCAN found lowest for it alone, of those listed as tried, and may shift in a pair. Only the lowest place of each sort is given, and another, such as a second kind of void, can lie within 0.03 eV. The host lacks only the atoms that the guests replace. No further vacancy, antisite or third guest takes part, and nothing precipitates, though any of those may lie far lower. Spins are collinear, with no spin–orbit coupling. A relaxation volume is that by which the free crystal would swell, and a moment is that in the atom's own sphere. A guest's neighbours are the host's atoms up to 0.35 Å beyond its nearest. A lone guest's offset of under 0.1 Å from its site may only be left from a shaken start.", "lab_check": "Pairs of two substitutional guests narrowly missed one of our marks against measurements. For five first-neighbour pairs of In in Cu and Ag, measured by perturbed angular correlation (tabulated by Baumvol et al., Phys. Rev. B 22, 5115), r²SCAN's mean error is 0.032 eV, or 29% of their mean binding, where the mark was 30%. But its mean error in their differences is 78% of the mean difference, where the mark was 70%. The sign is right in those five, and in five of six others of In in Ag (measured by Sternik and Królas). The sixth, In–Mn, attracts in the lab, while r²SCAN finds next to no binding. No other host, and no non-metal guest, was checked.", "known_errors": "The cell's size is probably the largest error. Going from 108 to 256 atoms moved r²SCAN's binding energy of the closest pair by 0.004 eV (2%) for Al–Al in Cu and 0.005 (10%) for Cu–Cu in Al, but by 0.08 (48%) for Ti–O in Al, whose greatest fell by 0.06 (60%). So one of under about 0.1 eV may be the cell's, even where the methods agree. Relaxing at the coarser settings can leave 0.02 eV, which is 20% of a weak binding of 0.1 eV. In five cases, denser meshes moved r²SCAN's by up to 0.024 eV (at most 14% of a case's largest), and the other two methods', with the shared correction, by up to 0.04 (at most 42%). In two, a higher cutoff with harder datasets moved them by up to 0.008 eV (5%). Those tests moved a lone guest's relaxation volume by up to 1.3 Å³ (20%). A harder search with the same potential, from another seed, found no lower pair in 6 of 6 cases. All these tests were in Al or Cu, but for one of the self-consistent mesh in Mo. Halving the smearing moves a binding energy by 0.005 eV on average (5% of a weak one), and by up to 0.025. No second code has repeated these values.", "host's_volume_per_atom_Å³": {"r²SCAN": 14.3, "PBEsol": 14.09, "RPBE": 14.69}, "lone_guests_in_r²SCAN": {"Ru": {"site": "in place of Ir", "neighbours_Å": "12 Ir at 2.71", "off_its_site_Å": 0.0, "Bader_charge": 0.37, "moment_μB": 0.0, "relaxation_volume_Å³": -0.8, "principal_elastic_dipoles_eV": [-1.9, -1.9, -1.9]}, "O": {"site": "off-centre in a vacancy of Ir", "other_sites_tried_eV_above_it": {"between the sites": 0.35}, "neighbours_Å": "3 Ir at 2.00", "off_its_site_Å": 1.11, "Bader_charge": -0.79, "relaxation_volume_Å³": -0.1, "principal_elastic_dipoles_eV": [-4.1, 1.8, 1.8]}}, "pairs": [{"distance_Å": 1.97, "binding_energy_eV": {"r²SCAN": 0.235, "PBEsol": 0.238, "RPBE": 0.217}, "of_which_the_corrections_eV": {"for_images": 0.0, "to_the_densest_mesh": 0.012}, "r²SCAN": {"their_sites'_distance_Å": 2.72, "shared_neighbours": 2, "change_in_relaxation_volume_Å³": -0.2, "host's_largest_move_Å": 0.08, "Ru": {"neighbours_Å": "2 Ir at 2.64, 1 Ir at 2.69, 2 Ir at 2.70, 2 Ir at 2.72, 2 Ir at 2.76, 2 Ir at 2.86", "off_its_site_Å": 0.09, "Bader_charge": 0.56}, "O": {"neighbours_Å": "2 Ir at 2.00", "off_its_site_Å": 1.1, "Bader_charge": -0.8}}}, {"distance_Å": 2.96, "binding_energy_eV": {"r²SCAN": -0.111, "PBEsol": -0.104, "RPBE": -0.095}, "of_which_the_corrections_eV": {"for_images": 0.0, "to_the_densest_mesh": 0.012}, "r²SCAN": {"their_sites'_distance_Å": 2.72, "shared_neighbours": 1, "change_in_relaxation_volume_Å³": 0.1, "host's_largest_move_Å": 0.11, "Ru": {"neighbours_Å": "1 Ir at 2.67, 2 Ir at 2.68, 1 Ir at 2.69, 1 Ir at 2.70, 2 Ir at 2.71, 2 Ir at 2.72, 1 Ir at 2.73, 1 Ir at 2.75", "off_its_site_Å": 0.03, "Bader_charge": 0.38}, "O": {"neighbours_Å": "1 Ir at 2.00, 2 Ir at 2.01", "off_its_site_Å": 1.1, "Bader_charge": -0.79}}}, {"distance_Å": 4.3, "binding_energy_eV": {"r²SCAN": 0.023, "PBEsol": 0.023, "RPBE": 0.022}, "of_which_the_corrections_eV": {"for_images": 0.0, "to_the_densest_mesh": 0.007}, "r²SCAN": {"their_sites'_distance_Å": 4.72, "shared_neighbours": 1, "change_in_relaxation_volume_Å³": 0.0, "host's_largest_move_Å": 0.11, "Ru": {"neighbours_Å": "1 Ir at 2.63, 7 Ir at 2.71, 3 Ir at 2.72, 1 Ir at 2.73", "off_its_site_Å": 0.0, "Bader_charge": 0.38}, "O": {"neighbours_Å": "1 Ir at 2.00, 2 Ir at 2.01", "off_its_site_Å": 1.11, "Bader_charge": -0.79}}}, {"distance_Å": 4.56, "binding_energy_eV": {"r²SCAN": -0.032, "PBEsol": -0.026, "RPBE": -0.027}, "of_which_the_corrections_eV": {"for_images": 0.0, "to_the_densest_mesh": 0.008}, "r²SCAN": {"their_sites'_distance_Å": 3.85, "shared_neighbours": 0, "change_in_relaxation_volume_Å³": 0.0, "host's_largest_move_Å": 0.1, "Ru": {"neighbours_Å": "2 Ir at 2.68, 2 Ir at 2.69, 3 Ir at 2.71, 1 Ir at 2.72, 4 Ir at 2.73", "off_its_site_Å": 0.02, "Bader_charge": 0.36}, "O": {"neighbours_Å": "3 Ir at 2.00", "off_its_site_Å": 1.11, "Bader_charge": -0.79}}}], "greatest_binding_energy_of_these_eV": {"r²SCAN": 0.235, "PBEsol": 0.238, "RPBE": 0.217}, "the_methods'_agreement": {"the_closest_form": "attracts in r²SCAN, PBEsol and RPBE", "each_method's_lowest_form": "attracts in r²SCAN, PBEsol and RPBE", "methods_that_prefer_another_form_than_r²SCAN's_by_over_0.02_eV": "none"}, "pairing_constant": {"about": "The number of pairs over the product of the lone guests' numbers, all three counted per host atom, in a dilute solution at equilibrium. It's summed over the listed forms that bind, each by its number of orientations, and has no vibrational or magnetic entropy, so it's good only to an order of magnitude at best. It's less sure where a lone guest rattles on its site, as F does in Cu, whose 24 orientations could as well count as one. The guests may not move fast enough to reach it.", "log10_at_100_°C": {"r²SCAN": 3.7, "PBEsol": 3.7, "RPBE": 3.4}, "log10_at_400_°C": {"r²SCAN": 2.3, "PBEsol": 2.3, "RPBE": 2.1}}, "atoms_near_r²SCAN's_lowest_pair_Å": "Ru 0.00 0.00 0.00; O -1.30 -1.30 0.69; Ir -2.03 0.00 2.02; Ir 0.00 -2.03 2.02; Ir -0.02 1.89 -1.84; Ir 1.89 -0.02 -1.84; Ir 1.90 1.90 0.08; Ir -1.96 -0.03 -1.86; Ir -0.03 -1.96 -1.86; Ir -1.96 1.89 0.06; Ir 1.89 -1.96 0.06; Ir -0.02 1.90 2.00; Ir 1.90 -0.02 2.00; Ir -3.89 -0.03 0.06; Ir -0.03 -3.89 0.06; Ir -1.96 -3.89 2.00; Ir -3.89 -1.96 2.00; Ir -1.96 -1.96 3.92", "doubts": ["Some of these results are doubtful; see the notes after them."], "notes_on_the_results": {"doubts": ["Alone, O is in effect an interstitial bound to a vacancy, so part of a binding may be to the vacancy."]}, "run_times": ["a reference's energy against its size, by r²SCAN in VASP (1 atoms): 72 s on 32 vCPUs (AMD EPYC).", "a reference's energy against its size, by PBEsol in VASP (1 atoms): 39 s on 32 vCPUs (AMD EPYC).", "a reference's energy against its size, by RPBE in VASP (1 atoms): 39 s on 32 vCPUs (AMD EPYC).", "a relaxation by r²SCAN at the quick settings, in VASP, 13 runs (108 to 109 atoms): 676 to 2,613 s each on 32 vCPUs (AMD EPYC, Intel Xeon).", "the strained host, for its stiffness, by r²SCAN in VASP, 6 runs (1 atoms): 313 to 358 s each on 32 vCPUs (AMD EPYC, Intel Xeon).", "tests of the perfect cell for a distortion and a moment, by r²SCAN in VASP (108 atoms): 4,508 s on 32 vCPUs (AMD EPYC).", "a single point by r²SCAN at the final settings, and on a denser mesh with its density held, in VASP, 8 runs (108 to 109 atoms): 1,822 to 29,310 s each on 32 vCPUs (AMD EPYC, Intel Xeon).", "a search with the learned potential PET-MAD, 6 runs: 44 to 187 s each on 8 vCPUs (AMD EPYC, Intel Xeon).", "a single point by PBEsol at the final settings, in VASP, 7 runs (108 atoms): 328 to 4,510 s each on 32 vCPUs (AMD EPYC, Intel Xeon).", "a single point by RPBE at the final settings, in VASP, 7 runs (108 atoms): 547 to 6,657 s each on 32 vCPUs (AMD EPYC, Intel Xeon)."]}